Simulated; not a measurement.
{"formula": "Zr2Co3Sn", "space_group": "P6_3/mmc", "property": "magnetic ordering temperature, exchange couplings and magnons", "method": {"name": "r²SCAN linear response, with a classical Monte Carlo", "program": "The DFT code and UppASD 6.0.2"}, "notes": ["The spins are turned slightly, with all the electrons free to relax, and the energy is mapped on E = −Σ J e·e over pairs of unit vectors, so a positive J favours parallel spins.", "The Curie–Weiss temperature is much rougher than an ordering temperature, and can have the wrong sign where couplings compete.", "A coupling's neighbours are the number of such pairs that an atom of its first site has, on average.", "The values leave out spin–orbit coupling.", "The remaining notes are on the crystal's structure and ground state.", "r²SCAN puts the magnetic metals Cr, Fe and Co too low in energy beside many of their compounds, so one that has been made can seem unstable, most of all where that element is among its competing phases.", "r²SCAN can give a metal moments that are too large, or that the real one lacks, and can choose the wrong order."], "caution": "Some of these results are doubtful; see the notes after them.", "structure": {"cell": {"a": 5.191, "c": 8.258}, "sites": [["Zr", "4f", "1/3", "2/3", 0.0678], ["Co", "6h", 0.8169, 0.6338, 0.25], ["Sn", "2a", 0, 0, 0]], "relaxed_in": "r²SCAN", "starting_structure": "a guess, made by putting other elements into a known structure and scaling its cell"}, "values": {"neel_temperature_K": 689, "mean_field_temperature_K": 1400, "curie_weiss_temperature_K": 1080, "model_keeps_the_order": true, "magnon_bandwidth_meV": 741, "fastest_magnon_speed_km_per_s": 37, "mean_spins_with_what_they_induce_μB": {"Co": 1.52}, "chief_couplings": [{"pair": "Co–Co", "distance_Å": 2.34, "neighbours": 2, "spins": "parallel", "J_meV": 132.2}, {"pair": "Co–Co", "distance_Å": 2.85, "neighbours": 2, "spins": "parallel", "J_meV": 37.4}, {"pair": "Co–Co", "distance_Å": 4.5, "neighbours": 4, "spins": "parallel", "J_meV": -3.6}, {"pair": "Co–Co", "distance_Å": 5.02, "neighbours": 4, "spins": "opposed", "J_meV": -3.3}, {"pair": "Co–Co", "distance_Å": 5.19, "neighbours": 2, "spins": "parallel", "J_meV": -2.0}, {"pair": "Co–Co", "distance_Å": 5.19, "neighbours": 4, "spins": "parallel", "J_meV": 1.9}, {"pair": "Co–Co", "distance_Å": 5.65, "neighbours": 8, "spins": "opposed", "J_meV": -2.2}]}, "ground_state": {"method": "r²SCAN", "program": "dft", "energy_above_hull_meV_per_atom": 117, "magnetic_order": "antiferromagnetic"}, "notes_on_the_results": {"notes": ["In this calculation it is a metal. The moment on Zr (0.12 μB) counts as induced, and not as a spin. Induced moments are by Hirshfeld's partitioning.", "All of one atom's couplings add up to: Co +362 meV. In such a sum each counts as positive where it favours this order. The model fades them out between 12 and 24 Å, and each sum is of the faded ones, though the chief couplings are given whole. In the model, parallel spins lie 42 meV per spin above this order, with the structure held.", "In the model this order is stable against every small turn, so no spiral, canting or other order lies lower.", "The magnons are from linear spin-wave theory without anisotropy. The higher magnons would be broadened by the electrons' spin flips.", "The response is on a k-mesh of 600 points, with a smearing of 0.1 eV.", "A metal's distant couplings converge slowly. In our test on 142 metals of up to 16 atoms, by the force theorem, a k-mesh 1.5 times as fine, with the couplings faded out by 36 Å, changed the mean-field temperature by a median 1%. It changed those stiffnesses and magnon speeds that we would give as values by a median 3%, and one in ten by over 14%, and it reversed the order's stability against small turns in 9 of the metals."]}, "run_times": {"this_property": ["r²SCAN single point (12 atoms, 108 k-points, spin-polarised, light settings): 44 s on 4 vCPUs (Intel Xeon).", "r²SCAN single point with exchange couplings (12 atoms, 600 k-points, spin-polarised): 14 min on 16 vCPUs (Intel Xeon).", "UppASD, classical Heisenberg Monte Carlo temperature scan with the model's ground state and spin waves (6 spins and 5,358 couplings per cell, supercells of some thousands of spins): 5.8 min on 4 vCPUs (Intel Xeon).", "Together these used 4.2 vCPU-hours."]}}